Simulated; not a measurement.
{"formula": "ZnSbF7", "space_group": "Imma", "property": "band gap under pressure", "method": {"name": "r²SCAN, from cells of slightly less and more volume with the shape and atoms relaxed, at 0 K", "program": "dft", "known_error": "In our tests of r²SCAN on nine mostly stiff crystals without moments, the gap's dE/d ln V was on average 1.0 eV from the measured one and its dE/dP 7 meV per GPa, though a soft crystal's error per GPa can be many times that."}, "notes": ["The slopes leave out spin–orbit coupling, which can change them.", "The remaining notes are on the crystal's structure and ground state.", "The gap of a halide in r²SCAN is typically 25 to 35% too narrow, by our tests."], "caution": "Some of these results are doubtful; see the notes after them.", "values": {"gap_slope_with_pressure_meV_per_GPa": -121, "gap_slope_with_log_volume_eV": 0.97, "least_direct_gap_slope_with_log_volume_eV": 0.97, "hydrostatic_bulk_modulus_GPa": 8.0}, "structure": {"cell": {"a": 7.205, "b": 11.251, "c": 7.011}, "sites": [["Zn", "4c", 0.25, 0.25, 0.25], ["Sb", "4a", 0, 0, 0], ["F", "4e", 0, 0.25, 0.3286], ["F", "8h", 0, 0.0364, 0.7412], ["F", "16j", 0.1875, 0.118, 0.0432]], "relaxed_in": "r²SCAN", "starting_structure": "a guess, made by putting other elements into another crystal's structure, and relaxing or resizing it with learned potentials"}, "ground_state": {"method": "r²SCAN", "program": "dft", "energy_above_hull_meV_per_atom": 3, "band_gap_eV": 4.05, "band_gap_with_spin_orbit_eV": 4.05, "magnetic_order": "none"}, "notes_on_the_results": {"notes": ["With 2% less and more volume (steps of 0.02 in ln V), and the shape and atoms relaxed, the pressure changes by +0.17 and −0.15 GPa, which is a bulk modulus of 8.0 GPa. Each 1% of volume changes a by 0.01%, b by −0.13% and c by 1.12%.", "The r²SCAN gap changes by −19 meV when squeezed and by +20 meV when stretched, so dE/d ln V is 0.97 eV and dE/dP is −120.9 meV per GPa.", "The gap stays direct, so the least direct gap has nearly the same slope.", "A slope of under 1 eV in the volume is within the method's error, so even its sign is unsure."]}, "run_times": {"this_property": ["r²SCAN relaxation in a fixed cell, 6 runs (18 atoms, 144 k-points): from 9 s (1 step) to 21 s (5 steps) on 16 vCPUs (AMD EPYC), summing to 97 s.", "r²SCAN single point with band energies, 3 runs (18 atoms, 32 k-points, bands at 37 k-points): 16 to 29 s each on 4 vCPUs (AMD EPYC), summing to 70 s.", "Together these used 31 vCPU-minutes."]}}